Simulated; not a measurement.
{"formula": "BaSi2O5", "space_group": "C2/c", "property": "point defect", "of": {"defect": "F on O's site", "site": ["O", "8f", 0.2297, 0.0072, 0.9061]}, "method": {"name": "r²SCAN supercell at one k-point, searched from several starting structures in PBEsol, corrected for its size, and set against HSE06's band edges", "program": "VASP 6.6.1, with our DFT code for the band edges and the permittivity, and pydefect 0.10.1 for the correction", "known_error": "Twenty donors' levels were 0.15 eV from measured ones on average, but the seven deeper than 0.1 eV were 0.4 off and the worst 1.4; formation energies were 0.5 eV off for Schottky and Frenkel pairs, nearly all in halides, and a like calculation of neutral oxygen vacancies was 0.8 eV off."}, "notes": ["The remaining notes are on the crystal's structure and ground state.", "The gap in r²SCAN is typically 20 to 30% too narrow, by our tests."], "caution": "Some of these results are doubtful; see the notes after them.", "structure": {"cell": {"a": 23.231, "b": 4.657, "c": 13.655, "beta": 97.53}, "sites": [["Ba", "4a", 0, 0, 0], ["Ba", "8f", 0.1638, 0.4523, 0.4362], ["Si", "8f", 0.0664, 0.1069, 0.7711], ["Si", "8f", 0.1022, 0.4116, 0.1504], ["Si", "8f", 0.237, 0.3758, 0.1795], ["O", "4e", 0, 0.77, 0.25], ["O", "8f", 0.0705, 0.4665, 0.5498], ["O", "8f", 0.0693, 0.1217, 0.1807], ["O", "8f", 0.0864, 0.0064, 0.3789], ["O", "8f", 0.1077, 0.3792, 0.7476], ["O", "8f", 0.1687, 0.322, 0.1355], ["O", "8f", 0.2297, 0.0072, 0.9061], ["O", "8f", 0.2369, 0.4354, 0.7806]], "relaxed_in": "r²SCAN", "starting_structure": "a measured one from the Crystallography Open Database"}, "values": {"host_band_gap_eV": 6.57, "stable_charges": [1, -1], "transition_levels": [{"charges": "+1/-1", "above_valence_band_eV": 4.95, "below_conduction_band_eV": 1.62}], "formation_energy_with_fermi_level_at_valence_band_top_eV": {"+1": -3.35, "0": 2.15, "-1": 6.55}, "formation_energy_with_fermi_level_in_mid_gap_eV": -0.06, "growth_for_these_energies": {"favours_the_defect": "most", "chemical_potentials_from_elements_at_0_K_eV": {"F": -4.92, "O": -4.53}, "in_equilibrium_with": ["elemental Si", "solid SiO₂ from the Materials Project", "solid BaF₂ from the Materials Project"]}}, "ground_state": {"method": "r²SCAN", "program": "our DFT code", "energy_above_hull_meV_per_atom": 0, "magnetic_order": "none"}, "notes_on_the_results": {"notes": ["Charges from +1 to −1 were calculated, in a supercell of 96 atoms whose images lie 9.3 Å apart. There, at one mean-value k-point, away from Γ, VASP relaxed 13 defect structures with PBEsol, and then, with r²SCAN, the best at each charge that the defect held. A relaxation stops, often at its first step in the second functional, once it is predicted to gain under 4 meV more in the first or 8 meV in the second, and that gain is counted. One that runs out of steps may have up to 50 meV left. The size correction (after Kumagai and Oba) uses a static permittivity of 6.7 to 9.2 by axis. Of three sites it is on the one that is lowest at a charge of +1, by 1.52 and 1.64 eV in PBEsol. Its other charges were started only there, and on another site its levels may differ. Of the eight sites that O has, only three were calculated.", "Aligned by the mean electrostatic potential, HSE06's valence-band top lies 0.81 eV below r²SCAN's, and its conduction-band bottom 0.31 eV above r²SCAN's, whose gap is 5.45 eV with the supercell's settings. Unless it is said below, a deep level stays put while those edges move, so its depth changes by that edge's shift.", "The level (+1/−1) takes more than one electron at once (negative U), and there the charge 0 lies 0.55 eV higher.", "At a charge of +1, it has 1 Si at 1.62 Å, where O had 1 Si at 1.58 Å, and lies 0.3 Å off the site. At a charge of −1, it has 3 Ba at 2.55 to 2.83 Å, 4 O at 2.65 to 2.99 Å and 1 Si at 2.78 Å, where O had 1 Si at 1.58 Å and 2 Ba at 2.69 to 3.00 Å (of which 1 Si is now 3.11 Å away), and lies 1.6 Å off the site.", "F₂ and O₂ are taken as no richer than at 1000 K and 1 bar, and all else is at 0 K. With the Fermi level less than 3.35 eV above the valence-band top, or less than 0.02 eV below the conduction-band bottom, its energy is below zero, so it would form until it had pushed the Fermi level back.", "Only the nearest neighbours are listed, so longer bonds may be left out. HSE06 often makes so wide a gap too narrow, by a few tenths of an eV or, in the widest, by over 2 eV, so levels may lie further from one edge or both than is given, and one just inside the true gap may be missed. The edges' error also passes into the formation energies of charged states, and of those with a shallow or localised carrier.", "Another form of this crystal is 5 meV per atom lower, so this one may be unstable to a distortion that this supercell can't hold."]}, "run_times": {"this_property": ["Our DFT code, r²SCAN single point (48 atoms, 15 k-points): 13 s on 16 vCPUs (AMD EPYC).", "Our DFT code, HSE06 single point (48 atoms, 10 k-points): 2.6 min on 32 vCPUs (AMD EPYC).", "Our DFT code, r²SCAN single point with band energies (48 atoms, 48 k-points, bands at 4 k-points): 21 s on 16 vCPUs (AMD EPYC).", "Our DFT code, r²SCAN DFPT Γ-point phonons, permittivity and Born charges with their ground state (48 atoms, 15 k-points, further k-points of its own for the field's response): 2.3 min on 16 vCPUs (AMD EPYC).", "pydefect, finite-size charge corrections, 12 runs: 2 to 4 s each on 4 vCPUs, summing to 29 s.", "Its runs, timed or not, include those on the perfect crystal, and any on an element, but not those behind its hull of competing phases."]}}